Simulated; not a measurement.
{"formula": "Sc5Si6", "space_group": "Cmmm", "property": "plasma frequency and Fermi velocity", "method": {"name": "r²SCAN", "program": "The DFT code and BoltzTraP2 26.3.1", "known_error": "In our tests on 28 metals, its plasma frequencies missed the measured ones by 13% in the median and were mostly too high, most of all in the magnets Fe and FeSn, at 1.7 and 2.6 times the measured."}, "notes": ["BoltzTraP2 interpolated the bands from 206 irreducible k-points. The sums over the Fermi surface are at 300 K, without spin–orbit coupling. The plasma frequency is Drude's, unscreened. All electrons are taken to have one mean free path λ, which isn't calculated. Correlations that make electrons heavier are left out."], "values": {"plasma_frequency_eV": 3.27, "rms_fermi_velocity_1e5_m_per_s": 4.48, "resistivity_times_mean_free_path_1e-16_ohm_m2": 21.5, "lowest_plasma_frequency_eV": 2.17, "highest_plasma_frequency_eV": 4.58, "resistivity_times_mean_free_path_along_best_axis_1e-16_ohm_m2": 11.0, "resistivity_times_mean_free_path_along_worst_axis_1e-16_ohm_m2": 43.9}, "structure": {"cell": {"a": 3.702, "b": 26.775, "c": 3.942}, "sites": [["Sc", "2a", 0, 0, 0], ["Sc", "4i", 0, 0.3843, 0], ["Sc", "4j", 0, 0.1988, 0.5], ["Si", "4i", 0, 0.2795, 0], ["Si", "4j", 0, 0.0972, 0.5], ["Si", "4j", 0, 0.4576, 0.5]], "relaxed_in": "r²SCAN", "starting_structure": "a calculated one from the Alexandria database"}, "ground_state": {"method": "r²SCAN", "program": "dft", "energy_above_hull_meV_per_atom": 29, "magnetic_order": "none"}, "notes_on_the_results": {"notes": ["The plasma frequency is 4.58 eV along a, 2.52 along b and 2.17 along c, with a root mean square of 3.27.", "The resistivity times λ is 11.0 × 10⁻¹⁶ Ω m² along a, 37.9 along b and 43.9 along c, with a harmonic mean of 21.5."]}, "run_times": {"this_property": ["r²SCAN single point with band energies, 3 runs (11 atoms, 384 k-points): from 8 s (bands at 108 k-points) to 16 s (bands at 320 k-points) on 16 vCPUs (AMD EPYC), summing to 34 s.", "BoltzTraP2, band interpolation and Boltzmann transport, 2 runs (11 atoms, 6 bands): 2 s (108 irreducible k-points) and 3 s (206 irreducible k-points) on 4 vCPUs (Intel Xeon).", "Together these used 9.4 vCPU-minutes."]}}